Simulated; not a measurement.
{"formula": "HfSnS3", "space_group": "P2_1/m", "property": "spin–orbit splittings at the band edges", "method": {"name": "r²SCAN with spin–orbit coupling", "program": "dft", "known_error": "In our tests on 11 semiconductors with no atom heavier than tellurium, r²SCAN's split-off energies were typically 5% under the measured ones (in Carrier and Wei, arXiv:cond-mat/0403409), while its gaps are usually too narrow, and its spin splittings have had only one test against measurement (Sakano et al., arXiv:1205.3005)."}, "notes": ["The bands, and so the gap, were made self-consistent with spin–orbit coupling, with no atom moved.", "The crystal has an inversion, which with time reversal keeps every level twofold, so no band's spins are split.", "Coordinates of k are in the reciprocal axes of the conventional cell."], "caution": "The crystal's structure or ground state is in some doubt; see the notes after the results.", "structure": {"cell": {"a": 7.239, "b": 3.683, "c": 8.962, "beta": 93.09}, "sites": [["Hf", "2e", 0.0635, 0.25, 0.1899], ["Sn", "2e", 0.4599, 0.25, 0.7999], ["S", "2e", 0.0878, 0.25, 0.6747], ["S", "2e", 0.3679, 0.25, 0.3433], ["S", "2e", 0.801, 0.25, 0.9792]], "relaxed_in": "r²SCAN+rVV10", "starting_structure": "a calculated one from the Alexandria database"}, "values": {"r²SCAN_gap_without_the_coupling_eV": 0.58, "r²SCAN_gap_with_the_coupling_eV": 0.58, "valence_top_at": "zone-boundary point k = (0.5, 0, 0)", "conduction_bottom_at": "near k = (0.11, 0, 0)", "valence_spin_splitting_meV": 0, "valence_spin_splitting_coefficient_α_eV_Å": 0, "conduction_spin_splitting_meV": 0, "conduction_spin_splitting_coefficient_α_eV_Å": 0}, "ground_state": {"method": "r²SCAN+rVV10", "program": "dft", "energy_above_hull_meV_per_atom": 92, "magnetic_order": "none"}, "notes_on_the_results": {"notes": ["Without the coupling, neither edge is a threefold level that lies clear of the other bands, so no split-off energy is given.", "The remaining notes are on the crystal's structure and ground state.", "The crystal lies 92 meV per atom above another structure of this formula, a measured one (COD 2020347) in space group Pnma.", "At its size, the gap in r²SCAN+rVV10 is typically 20 to 40% too narrow, by our tests, and can be under half the real one."]}, "run_times": {"this_property": ["r²SCAN single point, 2 runs (10 atoms): 8 s (36 k-points) and 14 s (150 k-points) on 4 vCPUs (AMD EPYC).", "r²SCAN single point with band energies (10 atoms, 108 k-points, bands at 162 k-points): 10 s on 16 vCPUs (AMD EPYC).", "r²SCAN single point with band energies, 2 runs (10 atoms, 108 k-points): 12 s (bands at 10 k-points) and 14 s (bands at 20 k-points) on 4 vCPUs (AMD EPYC).", "r²SCAN+SOC single point with band energies (10 atoms, 72 k-points, with a search for the band edges over many further k-points): 15 s on 16 vCPUs (AMD EPYC).", "Together these used 9.9 vCPU-minutes."]}}